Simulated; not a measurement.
{"formula": "PuMnBe2H8", "space_group": "P-31m", "property": "band gap", "method": {"name": "HSE06, without phonons or spin–orbit coupling", "program": "dft", "known_error": "We have no test on such magnets, and in our tests on four magnetic dioxides of actinides HSE06 missed the measured gap by 0.3 eV on average."}, "notes": ["Whether the gap is direct is judged in the zone of the magnetic cell, which is twice as large as the crystal's primitive cell and folds its bands.", "Spin–orbit coupling, which is left out, splits a partly filled f shell, and may change this gap markedly.", "The remaining notes are on the crystal's structure and ground state.", "A partly filled 5f shell has several states in r²SCAN, and a calculation can end in one that is up to 0.1 eV per atom above the lowest, with another gap and another ranking of the magnetic orders.", "r²SCAN puts the filled 5f levels of plutonium too high and the empty ones too low, so the real gap may be much wider than r²SCAN's.", "r²SCAN can choose the wrong magnetic order, or give one to a crystal that really has none."], "caution": "The crystal's structure or ground state is in some doubt; see the notes after the results.", "structure": {"cell": {"a": 4.044, "c": 6.232}, "sites": [["Pu", "1a", 0, 0, 0], ["Mn", "1b", 0, 0, 0.5], ["Be", "2d", "1/3", "2/3", 0.5], ["H", "2c", "1/3", "2/3", 0], ["H", "6k", 0.315, 0, 0.3433]], "relaxed_in": "r²SCAN", "starting_structure": "a calculated one from the Alexandria database"}, "values": {"band_gap_eV": 2.49, "gap_type": "indirect", "least_direct_gap_eV": 2.65, "band_gap_with_spin_orbit_eV": null}, "ground_state": {"method": "r²SCAN", "program": "dft", "energy_above_hull_meV_per_atom": 23, "band_gap_eV": 0.42, "band_gap_with_spin_orbit_eV": 0.42, "magnetic_order": "antiferromagnetic"}, "notes_on_the_results": {"notes": ["HSE06 with spin–orbit coupling isn't set up here for magnets. The change that the coupling makes in r²SCAN would leave a gap of 2.49 eV, but what it does to this partly filled shell there needn't hold in HSE06.", "The remaining notes are on the crystal's structure and ground state.", "The crystal's relaxation moved far from the starting structure.", "The crystal's relaxation began in space group P-3 with 12 atoms in the primitive cell, and ended within 0.03 Å of the higher symmetry of space group P-31m.", "The ground state's moments on plutonium are the spins alone, without the orbital moments that spin–orbit coupling brings. The real moments on plutonium, and their order, may be quite different, or they may vanish."]}, "run_times": {"this_property": ["HSE06 single point with band energies, 2 runs (24 atoms, 40 k-points, bands at 4 k-points, spin-polarised): 2.3 to 5.8 min each on 16 vCPUs.", "PBEsol+U single point, 2 runs (24 atoms, 12 k-points, spin-polarised): 10 to 27 s each on 4 vCPUs (Intel Xeon).", "PBEsol+U search for the lowest filling of the orbitals (24 atoms, 12 k-points, spin-polarised, light settings): 69 s on 4 vCPUs (Intel Xeon).", "Together these used 2.3 vCPU-hours."]}}